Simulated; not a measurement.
{"material": "amorphous Hf₇₆Al₁₄Si₅Zr₅ oxynitride with 33% N", "nominal_atomic_percent": {"Al": 5.27, "Hf": 28.61, "N": 20.58, "O": 41.78, "Si": 1.88, "Zr": 1.88}, "how_its_cells_were_made": "The learned potential PET-MAD-S 1.6 cooled 6 melts of about 100 atoms (starting temperature 4300 to 4500 K) at 95 to 290 K/ps, with its pressure corrected to DFT's, to 45% of their starting temperature, and then to 300 K in a few ps. VASP, in r²SCAN+rVV10 without spin, then relaxed each glass's atoms and volume at 0 K. Springs kept the hot anions from pairing. So fast a quench leaves more disorder than a real glass has, and the composition may really crystallise or unmix.", "cell": "Number 2 of 6. One cell's values scatter about the glass's.", "atoms_in_the_cell": {"Al": 5, "Hf": 29, "N": 21, "O": 42, "Si": 2, "Zr": 2}, "structure": {"method": "A learned potential's quench, last relaxed in r²SCAN+rVV10 by our DFT code.", "cubic_cell_side_angstrom": 10.612, "positions_angstrom": {"Al": [[6.68, 4.47, 2.17], [8.09, 0.85, 8.04], [1.56, 5.44, 5.29], [10.42, 0.24, 10.36], [7.68, 2.06, 3.88]], "Hf": [[0.36, 6.26, 8.44], [5.94, 7.77, 10.36], [4.12, 2.93, 1.97], [5.25, 9.89, 7.75], [1.95, 0.71, 6.69], [3.87, 7.98, 5.09], [9.06, 2.61, 1.02], [7.34, 9.68, 4.9], [6.06, 1.06, 0.11], [0.33, 2.93, 8.33], [8.17, 4.3, 8.5], [3.03, 0.47, 0.04], [8.64, 9.55, 1.95], [7.09, 7.03, 3.27], [4.53, 0.94, 4.42], [4.45, 4.44, 5.1], [1.33, 9.72, 3.23], [5.17, 4.73, 10.05], [8.7, 8.48, 8.89], [4.78, 9.38, 2.11], [1.19, 8.28, 0.35], [6.61, 6.78, 7.11], [3.5, 6.08, 7.74], [3.73, 6.02, 2.38], [8.83, 6.25, 0.53], [9.22, 4.7, 5.34], [0.19, 8.16, 5.77], [1.5, 2.73, 3.62], [9.88, 0.79, 5.13]], "N": [[10.19, 7.46, 10.03], [3.57, 2.64, 4.03], [10.06, 4.61, 7.42], [5.19, 9.83, 0.04], [8.83, 4.22, 10.51], [6.8, 9.21, 2.97], [10.58, 9.98, 1.41], [8.99, 7.47, 2.41], [4.88, 6.31, 6.14], [0.04, 5.58, 1.56], [5.08, 4.68, 3.07], [2.16, 7.49, 9.18], [1.31, 0.83, 4.51], [4.93, 0.97, 2.1], [9.98, 9.41, 4.41], [6.71, 6.11, 1.18], [6.26, 0.93, 8.45], [10.57, 6.32, 4.55], [5.19, 6.49, 8.96], [6.74, 8.6, 8.23], [1.2, 9.52, 7.16]], "O": [[7.39, 7.67, 5.29], [3.68, 9.81, 3.86], [8.4, 0.09, 6.44], [1.16, 4.6, 9.44], [1.34, 10.09, 9.88], [2.68, 9.7, 1.51], [7.63, 5.13, 6.61], [1.53, 6.56, 6.76], [9.22, 10.42, 9.07], [1.2, 7.69, 2.39], [2.36, 2.09, 1.25], [4.32, 1.95, 10.05], [8.84, 2.4, 8.32], [8.05, 0.84, 0.66], [7.81, 5.22, 3.81], [4.01, 0.87, 6.48], [2.26, 2.08, 8.17], [2.29, 4.38, 2.6], [3.39, 10.16, 8.7], [0.04, 2.86, 2.19], [4.28, 7.55, 1.02], [3.62, 8.32, 7.17], [6.47, 1.11, 4.67], [7.87, 8.53, 0.21], [0.65, 3.89, 4.93], [8.85, 2.71, 5.02], [4.94, 7.5, 3.41], [5.49, 9.46, 5.73], [3.51, 4.75, 0.64], [7.93, 6.34, 9.07], [0.04, 2.0, 10.24], [5.41, 3.19, 6.22], [3.85, 4.27, 8.62], [0.15, 1.61, 6.8], [5.9, 3.36, 0.89], [7.72, 3.06, 2.5], [1.93, 8.47, 4.77], [2.82, 4.52, 6.28], [2.94, 6.16, 4.3], [9.63, 7.55, 7.34], [8.64, 0.66, 3.42], [6.29, 3.62, 8.8]], "Si": [[2.37, 8.88, 8.2], [10.49, 6.69, 2.85]], "Zr": [[1.24, 4.12, 0.82], [4.62, 2.47, 7.91]]}}, "density": {"method": "The volume that VASP's r²SCAN+rVV10 gave after the learned potential's quench.", "known_error": "It was 4% from the measured density (root mean square) in 45 oxide glasses and dense films.", "g_per_cm3": 9.05}, "thermal_conductivity": {"method": "Calculated by the harmonic theory of Allen and Feldman, in r²SCAN+rVV10 without spin, by our plane-wave PAW DFT code. That relaxed the cell's atoms again at its volume, to 0.003 eV/Å, and found its force constants by perturbation theory, at 500 eV and Γ. They were interpolated to 4×4×4 wavevectors, with the long-ranged forces of the Born charges. A mode's diffusivity sums its couplings to the others by the heat flux, and we gave that sum's delta function a Gaussian's standard deviation of 1.2 meV, which is four spacings of the lower half of the modes. The modes have Bose–Einstein statistics, and the structure is frozen at every temperature. Anharmonicity, the long free paths of sound waves, any electrons' heat and a film's interfaces are left out.", "known_error": "It usually reads low, and it failed its check on films. For about 55 bulk oxide glasses at room temperature, it gave a median 0.8 of the measured value, and 0.65 to 1.1 for eight in ten. About a quarter of those were measured as diffusivities, which we multiplied by our own heat capacities. For 19 oxide and nitride films the median was 0.8 too, but that range was 0.5 to 1.6, and it predicted the changes between one laboratory's films no better than assuming none. In–Zn and In–Ga–Zn oxides read 0.45 to 0.75, and no oxide of Hf or Zr could be checked. Other temperatures are nearly unchecked, and the cold values can be much lower still, as Si₃N₄'s was at 100 K.", "at_300_k_w_per_m_k": 0.848, "along_x_y_and_z_at_300_k_w_per_m_k": [0.819, 0.844, 0.883], "by_temperature_w_per_m_k": {"100 K": 0.396, "150 K": 0.553, "200 K": 0.681, "250 K": 0.777, "300 K": 0.848, "400 K": 0.94, "500 K": 0.991, "600 K": 1.02}}, "dielectric_response": {"method": "Perturbation theory in r²SCAN+rVV10 by our DFT code, on a shifted 2×2×2 mesh, with the ions' part from the harmonic modes at Γ. One soft mode can dominate that part in a cell.", "known_error": "These weren't themselves checked against measurements. In 356 oxide cells both constants were a median 2% above those of a method in VASP, whose static constant erred by about 25% against measured oxides. That one was 1.6 to 1.8 times too high for five of nine films with much La or Zr, and only 0.4 to 0.6 of the four highest measured constants, those of Nb₂O₅, SrTa₂O₆, LaLuO₃ and a bismuth borate.", "electronic_dielectric_constant": 5.37, "static_dielectric_constant": 25.1, "mean_born_charges_e": {"Al": 3.09, "Hf": 4.9, "N": -3.15, "O": -2.59, "Si": 3.47, "Zr": 5.28}}, "notes_on_the_results": {"remarks": ["1 of the 6 melts showed Bragg peaks at first, and ended amorphous only when cooled again, faster."]}, "run_times": ["r²SCAN+rVV10 relaxation, perturbation theory with a field and Allen–Feldman sums in our DFT code (101 atoms): 877 s on 16 vCPUs (AMD EPYC)."]}